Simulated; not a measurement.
{"formula": "TaNb2Mn3", "space_group": "P4/mmm", "property": "relaxed structure and formation energy", "method": {"name": "r²SCAN", "program": "dft", "known_error": "On alloys and other crystals with few anions or none in our tests, it missed measured formation enthalpies by 0.05 eV per atom and volumes by 1.5% on average. Its competing phases and elements may have used any of our builds. Put on one zero, their energies agreed within 0.13 meV per atom in nine of ten, but about one magnetic run in fifty ended in another state."}, "notes": ["A learned potential took the relaxation's first steps, and DFT finished it. No distortion of lower symmetry was looked for, except any that an order of spins or orbitals brings, so the crystal may be unstable against one.", "In our tests the cohesive energies of 22 transition metals missed by 0.4 eV per atom on average, and a compound carries its elements' errors in proportion.", "The states at the Fermi level are averaged over about 0.1 eV.", "A label such as Mn1 counts that element's sites, in the structure's order.", "The formation energy is relative to bcc Ta, bcc Nb and antiferromagnetic δ-Mn (lower in r²SCAN than its usual form).", "Our list of phases has no other structure of this formula, so none was compared."], "structure": {"cell": {"a": 3.049, "c": 9.15}, "sites": [["Ta", "1a", 0, 0, 0], ["Nb", "2g", 0, 0, 0.3332], ["Mn", "1d", 0.5, 0.5, 0.5], ["Mn", "2h", 0.5, 0.5, 0.1662]], "relaxed_in": "r²SCAN", "before_relaxation": {"source": "a calculated one from the Alexandria database", "space_group": "P4/mmm", "cell": {"a": 3.068, "c": 9.198}, "sites": [["Ta", "1a", 0, 0, 0], ["Nb", "2g", 0, 0, 0.3332], ["Mn", "1d", 0.5, 0.5, 0.5], ["Mn", "2h", 0.5, 0.5, 0.1659]]}}, "values": {"formation_energy_eV_per_atom": -0.029, "energy_above_hull_meV_per_atom": 42, "cohesive_energy_eV_per_atom": 5.11, "band_gap_eV": 0.0, "states_at_fermi_level_per_eV_per_atom": 0.27, "unenhanced_sommerfeld_coefficient_mJ_per_K2_per_mol_of_atoms": 0.64, "density_g_per_cm3": 10.38, "volume_Å3_per_atom": 14.18, "magnetic_order": "none", "formation_energy_with_spin_orbit_eV_per_atom": -0.035, "band_gap_with_spin_orbit_eV": 0.0, "states_at_fermi_level_with_spin_orbit_per_eV_per_atom": 0.27, "dimensions_of_bonding": 3, "is_polar": false, "nearest_neighbours_Å": {"Nb–Mn": 2.64, "Ta–Mn": 2.64}, "neighbours": {"Ta": "8 Mn at 2.64 Å, 4 Ta at 3.05 Å and 2 Nb at 3.05 Å", "Nb": "8 Mn at 2.64 Å, 5 Nb at 3.05 Å and 1 Ta at 3.05 Å", "Mn1": "8 Nb at 2.64 Å and 6 Mn at 3.05 Å", "Mn2": "4 Ta at 2.64 Å, 4 Nb at 2.64 Å and 6 Mn (1 at 3.04 and 5 at 3.05 Å)"}, "lowest_mixture_of_other_formulas": [{"formula": "NbMn2", "space_group": "P6_3/mmc", "share_of_atoms": 0.5, "formation_energy_eV_per_atom": -0.055, "structure_is_from": "the Materials Project"}, {"formula": "TaMn", "space_group": "Pm-3m", "share_of_atoms": 0.333, "formation_energy_eV_per_atom": -0.131, "structure_is_by_analogy": true}, {"formula": "Nb", "share_of_atoms": 0.167}], "energy_above_that_mixture_meV_per_atom": 42}, "notes_on_the_results": {"notes": ["The values with spin–orbit coupling rest on a further run, with no atom moved. All the others leave it out. The coupling's change in the states at the Fermi level is only rough, above all near a band's edge, since its tetrahedra aren't corrected for the bands' curvature.", "The hull is built from a list of measured and predicted phases of these elements, in the same method. Most of those were relaxed by a learned potential and then loosely by DFT, which in a few left the potential's cell as it was. Where a further search of such a phase's structure and magnetic order ended lower and lowers the hull, that result counts.", "The relaxed crystal is itself among the listed phases, one from Alexandria.", "No lower state came from starting with parallel or opposed spins.", "Its electrons could fill whole bands, but these overlap the next by at least 1.55 eV."]}, "run_times": {"relaxation_and_ground_state": ["The learned potential PET-OMat, first guess at the structure, which DFT may not use (6 atoms): 7 s on 4 vCPUs (AMD EPYC).", "r²SCAN single point, 20 runs: from 6 s (6 atoms, 384 k-points, light settings) to 42 s (12 atoms, 192 k-points, spin-polarised, light settings) on 4 vCPUs, summing to 6.9 min.", "r²SCAN relaxation (6 atoms, 432 k-points, 5 steps): 16 s on 4 vCPUs (AMD EPYC).", "r²SCAN single point, 3 runs (6 atoms, spin-polarised, light settings): from 15 s (324 k-points) to 39 s (400 k-points) on 4 vCPUs, summing to 88 s.", "r²SCAN single point with band energies (6 atoms, 486 k-points, bands at 234 k-points): 20 s on 4 vCPUs (AMD EPYC).", "r²SCAN single point with density of states (6 atoms, 200 k-points, 1,600-point k-mesh for the density of states): 16 s on 4 vCPUs (AMD EPYC).", "r²SCAN+SOC single point with density of states (6 atoms, 200 k-points, 1,600-point k-mesh for the density of states): 8 s on 16 vCPUs (AMD EPYC).", "Together these used 40 vCPU-minutes."]}}